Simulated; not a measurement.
{"formula": "Cs2CeCd3F12", "space_group": "R-3m", "property": "refractive index and optical absorption", "method": {"name": "r²SCAN by independent particles, moved to HSE06's gap, without excitons, local fields, phonons or spin–orbit coupling", "program": "dft", "known_error": "In our tests on 54 crystals with direct gaps over 1.2 eV, it missed the refractive index measured below the gap by 3% on average, while Abbe numbers were about a quarter too high, and absorption near the edge was often only half the measured."}, "notes": ["The onsets share the error of HSE06's gap. In our three tests on gaps that end in an empty f level, HSE06 without spin–orbit coupling lay 0 to 1.1 eV above the measured optical gap.", "The remaining notes are on the crystal's structure and ground state.", "The gap of a halide in r²SCAN is typically 25 to 35% too narrow, by our tests."], "caution": "Some of these results are doubtful; see the notes after them.", "structure": {"cell": {"a": 7.966, "c": 20.972}, "sites": [["Cs", "6c", 0, 0, 0.4088], ["Ce", "3a", 0, 0, 0], ["Cd", "9d", 0.5, 0, 0.5], ["F", "18h", 0.1291, 0.8709, 0.9416], ["F", "18h", 0.1386, 0.8614, 0.1874]], "relaxed_in": "r²SCAN", "starting_structure": "a calculated one from the Alexandria database"}, "values": {"refractive_index_at_long_wavelengths": 1.47, "electronic_permittivity": 2.15, "refractive_index_at_589_nm": 1.48, "birefringence_at_long_wavelengths": 0.002, "birefringence_at_589_nm": 0.001, "abbe_number": 46, "onset_of_direct_absorption_at_1_per_μm_eV": 4.14, "onset_above_band_gap_eV": 1.17, "onset_of_direct_absorption_at_10_per_μm_eV": 5.34, "direct_absorption_at_589_nm_per_μm": 0, "efficiency_of_an_ideal_solar_cell_0.5_μm_thick_by_direct_absorption_percent": 0.2}, "ground_state": {"method": "r²SCAN", "program": "dft", "energy_above_hull_meV_per_atom": 93, "magnetic_order": "none"}, "notes_on_the_results": {"notes": ["Every transition is moved up by 1.79 eV, which makes the least direct gap 2.96 eV, as in HSE06. That is also its band gap.", "The transition across r²SCAN's least direct gap, at Γ, is forbidden or nearly so: its Kane energy 2|p|²/m is under 0.01 eV. No transition at that point up to 3.0 eV higher has a mean Kane energy of 1 eV.", "Direct absorption that is under 1 per μm, but can still matter in a thick piece, begins at the least direct gap of 2.96 eV.", "Up to 10 eV, the mean ε₂, smoothed by 0.1 eV, has peaks of 0.60 at 5.4 eV, 0.44 at 6.0 eV, 0.85 at 7.1 eV and 1.2 at 8.2 eV.", "Sunlight (AM1.5G) offers 2.1 mA/cm² above the band gap of 2.96 eV, of which a film 500 nm thick on a mirror, with no reflection at its front, absorbs 0.1. With only the radiative loss of a perfect absorber with that gap, a film's efficiency would be 0.2%. That is as uncertain as the absorption near the edge.", "The shift exceeds the gap that it corrects, so the strength of the absorption near the edge is uncertain. r²SCAN misplaces the f levels of Ce, so the transitions from or to them are unreliable.", "Spin–orbit coupling, which is left out, narrows the band gap by 0.07 eV, and may move the onsets by as much."]}, "run_times": {"this_property": ["HSE06 single point with band energies (18 atoms, 50 k-points, bands at 2 k-points): 2.9 min on 16 vCPUs (Intel Xeon).", "r²SCAN single point with independent-particle optics (18 atoms, 4×4×4 k-mesh, 172 bands, k·p interpolation between the k-points): 3.0 min on 4 vCPUs (Intel Xeon).", "r²SCAN single point with independent-particle optics (18 atoms, 4×4×4 k-mesh, 1 k-point for the optics, 38 empty bands): 82 s on 4 vCPUs (Intel Xeon).", "Together these used 63 vCPU-minutes."]}}